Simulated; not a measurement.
{"formula": "NaNbO3", "space_group": "R-3", "property": "effective masses", "method": {"name": "r²SCAN without spin–orbit coupling or phonons, as the bare bands' conductivity masses, averaged over each edge's carriers at 300 K", "program": "The DFT code and BoltzTraP2 26.3.1", "known_error": "We have no test on bands as narrow as its holes', whose masses depend strongly on the functional, and whose real carriers often hop as small polarons, while in our tests the electrons' masses of 12 semiconductors were 8% off HSE06's."}, "notes": ["A carrier's mass is the harmonic mean over directions.", "The distance to the next band is the least at one k-point, among the states within 0.1 eV of the edge.", "Coordinates of k are in the reciprocal axes of the conventional cell.", "The remaining notes are on the crystal's structure and ground state.", "In a wide-gap oxide of Ti, V, Nb, Ta, Mo or W, the gap in r²SCAN is typically 0 to 15% below the measured edge of absorption, by our tests."], "structure": {"cell": {"a": 5.342, "c": 15.54}, "sites": [["Na", "6c", 0, 0, 0.1421], ["Nb", "6c", 0, 0, 0.3518], ["O", "18f", 0.0109, 0.3964, 0.9278]], "relaxed_in": "r²SCAN", "starting_structure": "a measured one from the Crystallography Open Database"}, "values": {"electron_mass_mₑ": 2.3, "electron_masses_by_direction_mₑ": {"in the ab plane": 1.6, "along c": 17}, "electron_density_of_states_mass_mₑ": 7.4, "effective_density_of_conduction_states_at_300_K_per_cm3": 5.1e+20, "conduction_bottom_at": "zone-boundary point k = (0, 0.5, 1)", "distance_to_the_next_conduction_band_eV": 0.2, "hole_mass_mₑ": 4.6, "hole_masses_by_direction_mₑ": {"in the ab plane": 3.4, "along c": 18}, "hole_density_of_states_mass_mₑ": 17, "effective_density_of_valence_states_at_300_K_per_cm3": 1.7e+21, "valence_top_at": "near k = (0.03, 0.39, 1.31)", "distance_to_the_next_valence_band_eV": 0.0}, "ground_state": {"method": "r²SCAN", "program": "dft", "energy_above_hull_meV_per_atom": 0, "magnetic_order": "none"}, "notes_on_the_results": {"notes": ["The valence band comes within 0.02 eV of its top at the zone-boundary point k = (0, 0.5, 1) too."]}, "run_times": {"this_property": ["r²SCAN single point with band energies, 2 runs (10 atoms, 81 k-points): 4 s (bands at 1 k-point) and 9 s (bands at 74 k-points) on 4 vCPUs (AMD EPYC).", "r²SCAN single point with band energies, 4 runs (10 atoms, 81 k-points): from 8 s to 10 s (both of those: bands at 320 k-points) on 16 vCPUs (AMD EPYC), summing to 38 s.", "BoltzTraP2, band interpolation and Boltzmann transport (10 atoms, 8 bands, 609 irreducible k-points): 11 s on 4 vCPUs (Intel Xeon).", "Together these used 12 vCPU-minutes."]}}